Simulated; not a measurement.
{"formula": "NbWSeS3", "space_group": "Pm", "property": "optical response and colour of a metal", "method": {"name": "r²SCAN+rVV10", "program": "dft", "known_error": "In our tests on 21 metals, its reflectance near 633 nm missed the measured one by 4 percentage points in the median, but by 19 to 28 in copper, TiN and AuAl₂, and in an earlier test by 38 in VN."}, "notes": ["The spectrum is that of independent particles, without local fields or spin–orbit coupling. The free electrons' damping isn't calculated, but taken as 0.1 eV. The transitions between bands are smeared by 0.1 eV, and their lifetimes, which would smooth peaks and dips, are left out.", "A reflectance is a flat surface's at normal incidence, and the colour is that of its mirror reflection in daylight. They and ε are means over polarisations. The film is free-standing and has that mean ε, and the sunlight is AM1.5G. The sphere is far smaller than the wavelength, and a value for a range is a mean over photon energy.", "Local fields would change ε most for light polarised perpendicular to its layers.", "The lowest plasmon is taken as the first energy at which ε₁ rises through zero with an ε₂ under 2, or under 5 if that zero is sharp. The strongest peak of energy loss can lie far higher."], "structure": {"cell": {"a": 5.713, "b": 3.295, "c": 6.476, "beta": 107.09}, "sites": [["Nb", "1a", 0, 0, 0], ["W", "1b", 0.4811, 0.5, 0.0006], ["Se", "1a", 0.7424, 0, 0.271], ["S", "1a", 0.5718, 0, 0.7607], ["S", "1b", 0.0772, 0.5, 0.747], ["S", "1b", 0.2454, 0.5, 0.2525]], "relaxed_in": "r²SCAN+rVV10", "starting_structure": "a calculated one, made by putting other elements into a structure from the Materials Project or the Crystallography Open Database and relaxing it with the learned potential PET-OMat"}, "values": {"unscreened_plasma_energy_of_free_electrons_eV": 2.1, "least_unscreened_plasma_energy_over_polarisations_eV": 0.39, "polarisation_of_plasmon_and_onset": "in the direction in which the crystal conducts best", "lowest_plasmon_eV": 0.97, "interband_onset_eV": 0.36, "width_of_clear_window_above_plasmon_eV": 0.0, "reflectance_percent": {"450 nm": 37, "550 nm": 35, "633 nm": 30, "650 nm": 30}, "permittivity_at_633_nm": {"ε1": 12, "ε2": 0.89}, "interband_ε2": {"0.5 eV": 29, "0.75 eV": 9.5, "1 eV": 2.1, "1.25 eV": 0.7, "1.5 eV": 0.45, "2 eV": 1.0, "3 eV": 11, "5 eV": 12}, "colour_CIELAB": {"L*": 65, "a*": -2, "b*": -3, "C*": 4}, "sunlight_absorbed_by_an_opaque_piece_percent": 68, "daylight_through_a_10_nm_film_percent": 52, "width_of_hyperbolic_range_eV": 0.24, "absorption_of_a_small_sphere_in_water_um2_per_um3": {"400 to 700 nm": 3.7, "700 to 1350 nm": 3.5}, "mean_interband_ε2_from_800_to_2500_nm": 6.3}, "ground_state": {"method": "r²SCAN+rVV10", "program": "dft", "energy_above_hull_meV_per_atom": 27, "magnetic_order": "none"}, "notes_on_the_results": {"notes": ["The free electrons' plasma energy is 2.10 eV (3.0 along a, 2.0 along b and 0.4 perpendicular to the ab plane). The plasmon is given for light polarised in the direction in which the crystal conducts best. With the transitions between bands, the lowest plasmon lies at 0.97 eV, where that polarisation's ε₁ rises through zero and ε₂, with the free electrons' part, is 2.4. With such a loss a zero counts only if its width is under a fifth of its energy, and this one's width is 0.17 eV, which depends on the assumed damping.", "Up to 8 eV, the mean ε₂ of the transitions between bands has local peaks of 28 at 0.5 eV, 12 at 3.2 eV and 12 at 5.7 eV. For light polarised in the direction in which the crystal conducts best, the ε₂ of the transitions between bands first reaches 1 at 0.36 eV. It is over 1 at the plasmon, so no clear window, in which it would stay under 1, opens there.", "At 633 nm, depending on the polarisation, the reflectance runs from 24 to 34%, a contrast of 10 points.", "Between 0.5 and 5 eV, a small sphere of it in water absorbs with its most prominent peak at 0.92 eV, where its cross-section for each volume is 24 μm² per μm³ and ε is −3.2 + 2.4i for the polarisation that absorbs most. The sphere's plasmon needs ε₁ near −3.5 and a small ε₂.", "From 0.3 eV, the lowest energy that is looked at, to 0.54 eV the crystal is hyperbolic: ε₁ is negative for one polarisation and positive for another, and in both larger in size than ε₂. The loss matters least at 0.34 eV, where ε is −56 + 22i along a and 23 + 1.9i perpendicular to the ab plane. Its upper end is set by the positive ε₁, and just beyond it ε is 21 + 23i perpendicular to the ab plane."]}, "run_times": {"this_property": ["r²SCAN+rVV10 single point with independent-particle optics (6 atoms, 528 k-points, 264-point k-mesh for the optics, 76 bands, k·p interpolation between the k-points): 67 s on 4 vCPUs (AMD EPYC)."]}}